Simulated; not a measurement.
{"material": "amorphous Si₅₉Al₄₁ oxide", "family": "silicate glasses and oxynitrides", "design": {"base": "Si", "second": "Al", "second_percent": 41, "third": null, "third_percent": 0, "fourth": null, "fourth_percent": 0, "nitrogen": 0}, "nominal_atomic_percent": {"Al": 14.67, "O": 64.22, "Si": 21.11}, "method": "The learned potential PET-MAD-S 1.6 cooled 6 melts of about 100 atoms (starting temperature 3700 to 4400 K) at 82 to 97 K/ps, with its pressure corrected to DFT's, to 45% of their starting temperature, and then to 300 K in a few ps. r²SCAN+rVV10 then relaxed each glass's atoms and volume at 0 K. Springs kept the hot anions from pairing. So fast a quench leaves more disorder than a real glass has, and the composition may really crystallise or unmix. VASP then calculated the cells in r²SCAN+rVV10 at one k-point, without spin. A cell counts as relaxed if no force is over 0.15 eV/Å. A learned potential proposes how the ions follow a strain or a field, and directions in which it slides are pinned. That can leave one cell's modulus a fifth too high. The moduli are Voigt's averages, an upper bound. Neighbours are counted within 1.32 times the cation's usual distance to its three nearest anions, and their means are over the cations. The mean bond length averages each kind of bond's median. The formation energy is from the elements' crystals and molecules, whose runs had their own cutoff and k-meshes, with no correction. The electrons' responses are plain r²SCAN's. The spectrum is of independent electrons on a finer mesh, with the empty bands raised by HSE06's shift. Tauc's line is fitted where α is 30,000 to 200,000 per cm, and no gap is given where it ends well below the cells' lowest transitions. The index is at 633 nm, from ε∞ in a finite field, with that spectrum's dispersion.", "check_against_measurements": {"summary": "Against measurements on dense films and bulk glasses of oxides and oxynitrides, this method's mean error, and its root-mean-square error in a change, were: density 1% low and 5% (45 cases); Young's modulus 18% low and 21% (29 cases); index 1% high and 3% (34 cases); dielectric constant κ 3% low and 37% (76 cases); Tauc gap 13% low and 23% (31 cases, and 1 with no value). Over amorphous materials of all sorts, they were 1% high and 2% for 50 bond lengths, and 1% high and 13% for 53 coordination numbers. No formation energy or thermal conductivity was compared.", "properties": {"density": {"bar": "met", "least_change_taken_as_resolved": "12%"}, "Young's modulus": {"bar": "missed, with an error in a change of 21% (23% among films), against a bar of 11% and 64% for predicting no change", "least_change_taken_as_resolved": "26%"}, "refractive index": {"bar": "missed, with an error in a change of 4.1% among films, against a bar of 3.5% and 19% for predicting no change", "least_change_taken_as_resolved": "7%"}, "dielectric constant κ": {"bar": "missed, with an error in a change of 37% (45% among films), against a bar of 15% and 90% for predicting no change", "least_change_taken_as_resolved": "45%"}, "Tauc gap": {"bar": "missed, with an error in a change of 23%, against a bar of 9% and 39% for predicting no change", "least_change_taken_as_resolved": "26%"}, "mean bond length": {"bar": "missed, with an error in a change of 2.7% among films, against a bar of 2% and 22% for predicting no change", "least_change_taken_as_resolved": "4%"}, "mean coordination number": {"bar": "missed, with an error in a change of 13% (15% among films), against a bar of 10% and 69% for predicting no change", "least_change_taken_as_resolved": "17%"}}}, "density_g_per_cm3": {"mean": 2.405, "standard_error": 0.048, "cells": 6}, "youngs_modulus_gpa": {"mean": 76.036, "standard_error": 4.849, "cells": 6}, "refractive_index": {"mean": 1.504, "standard_error": 0.011, "cells": 4}, "static_dielectric_constant": {"mean": 4.637, "standard_error": 0.184, "cells": 4}, "tauc_gap_ev": {"mean": 6.467, "standard_error": 0.086, "cells": 4}, "mean_coordination": {"mean": 4.07, "standard_error": 0.016, "cells": 6}, "mean_bond_length_angstrom": {"mean": 1.687, "standard_error": 0.002, "cells": 6}, "formation_energy_ev_per_atom": {"mean": -3.013, "standard_error": 0.005, "cells": 6}, "reuss_lower_bound_on_youngs_modulus_gpa": 67.952, "neighbours": {"Al": {"O": {"number": 4.17, "median_distance_angstrom": 1.78}}, "O": {"Al": {"number": 0.956, "median_distance_angstrom": 1.78}, "Si": {"number": 1.312, "median_distance_angstrom": 1.62}}, "Si": {"O": {"number": 4.0, "median_distance_angstrom": 1.62}}}, "spectrum": {"note": "Near and below the gap it includes the defect states that so fast a quench leaves.", "photon_energy_ev": [5.5, 6.0, 6.5, 7.0, 7.5, 8.0, 8.5, 9.0, 9.5], "epsilon_2": [0.0, 0.004, 0.023, 0.064, 0.145, 0.287, 0.433, 0.639, 0.804]}, "notes_on_the_results": {"remarks": ["HSE06's highest filled and lowest empty levels at Γ, which may be a defect's, lie 5.96, 5.56, 5.95, 5.89 eV apart in the cells. It puts the six levels on each side of the gap 1.14 eV further apart, on average, than r²SCAN does.", "Tauc's line is fitted to the cells' mean r²SCAN spectrum of independent electrons, raised by that much, where α is 30,000 to 200,000 cm⁻¹. α first reaches 10,000 cm⁻¹ at 6.90 eV and 100,000 cm⁻¹ at 8.40 eV.", "The cells' own indices are 1.500, 1.537, 1.493, 1.486, and those cells' mean density is 2.361 g/cm³."]}, "run_times": ["melt and quench on the learned potential PET-MAD-S 1.6 (with VASP's single points, to correct its pressure), 6 runs (98 to 103 atoms): 2,719 to 3,945 s each on 4 vCPUs (Intel Xeon).", "r²SCAN+rVV10 relaxation in VASP, 6 runs (98 to 103 atoms): 172 to 401 s each on 16 vCPUs (AMD EPYC, Intel Xeon).", "r²SCAN response to a field in VASP, 4 runs (98 to 103 atoms): 1,221 to 1,732 s each on 16 vCPUs (AMD EPYC).", "r²SCAN+rVV10 force constants in VASP, 4 runs (98 to 103 atoms): 398 to 579 s each on 16 vCPUs (AMD EPYC, Intel Xeon).", "r²SCAN+rVV10 elastic constants in VASP, 6 runs (98 to 103 atoms): 615 to 995 s each on 16 vCPUs (AMD EPYC, Intel Xeon).", "HSE06 levels in VASP, 4 runs (98 to 103 atoms): 61 to 290 s each on 16 vCPUs (AMD EPYC, Intel Xeon).", "r²SCAN optical spectrum in VASP, 4 runs (98 to 103 atoms): 376 to 1,149 s each on 16 vCPUs (AMD EPYC, Intel Xeon).", "r²SCAN response to a field in VASP (again, by damped steps, as the Born charges had missed their sum rule), 2 runs (98 to 103 atoms): 1,344 to 1,380 s each on 16 vCPUs (AMD EPYC, Intel Xeon)."]}